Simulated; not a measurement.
{"formula": "Ba2V2O7", "space_group": "C2/m", "property": "elastic stiffness", "method": {"name": "r²SCAN, from the stresses under small strains with the atoms relaxed, at 0 K", "program": "dft", "known_error": "In our tests of r²SCAN on semiconductors and insulators without moments, the bulk modulus was typically 6% from the measured one (167 crystals), and the shear modulus 4%, mostly too high (57)."}, "notes": ["The remaining notes are on the crystal's structure and ground state.", "In our tests on thirteen oxides of pentavalent V, the gap in r²SCAN was from 13% narrower than the measured one to 30% wider, and more often wider."], "caution": "Some of these results are doubtful; see the notes after them.", "structure": {"cell": {"a": 8.005, "b": 10.128, "c": 5.053, "beta": 99.84}, "sites": [["Ba", "4g", 0, 0.2951, 0], ["V", "4i", 0.2138, 0, 0.43], ["O", "2c", 0, 0, 0.5], ["O", "4i", 0.3537, 0, 0.7186], ["O", "8j", 0.2426, 0.1368, 0.2519]], "relaxed_in": "r²SCAN", "starting_structure": "a calculated one from the Alexandria database"}, "values": {"bulk_modulus_GPa": null, "shear_modulus_GPa": null, "young_modulus_GPa": null, "poisson_ratio": null, "elastically_stable": null, "elastic_constants_GPa": null, "density_g_per_cm3": 4.02}, "ground_state": {"method": "r²SCAN", "program": "dft", "energy_above_hull_meV_per_atom": 64, "magnetic_order": "none"}, "notes_on_the_results": {"notes": ["A strain of about 1% moves atoms by up to 0.16 Å, too far for the stresses to be taken as linear in it, so there are no reliable elastic constants. The crystal is very soft along that motion, or unstable. Atoms of the site Ba move furthest, one of them roughly along c, under the strain ε₅ = −1.5%, ε₆ = +1.5% (x along a and y in the plane of a and b).", "A linear fit to the stresses all the same gives, in GPa, C₁₁ = 121, C₁₂ = 32.6, C₁₃ = 41.4, C₂₂ = 56.8, C₂₃ = 34.7, C₃₃ = 59.2, C₄₄ = 21.7, C₅₅ = 33.2, C₆₆ = −16.4, C₁₅ = −12.6, C₂₅ = 19.2, C₃₅ = 0.8, C₄₆ = 33.8 (atoms relaxed under strains of about 1%, x along a and y in the plane of a and b). By those the crystal would be mechanically unstable, but such a fit can't show that it is. These numbers may be far off, and don't count as results.", "The remaining notes are on the crystal's structure and ground state.", "The crystal lies 64 meV per atom above another structure of this formula, one from the Materials Project in space group P-1."]}, "run_times": {"this_property": ["r²SCAN relaxation in a fixed cell for the elastic constants, 8 runs (11 atoms, 96 k-points): from 8 s (5 steps) to 17 s (6 steps) on 16 vCPUs (AMD EPYC), summing to 97 s."]}}